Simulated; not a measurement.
{"formula": "Y6AgAl2", "space_group": "Immm", "property": "magnetic moments under pressure", "method": {"name": "r²SCAN, from cells of slightly less and more volume with the shape and atoms relaxed, at 0 K", "program": "dft", "known_error": "In our tests of r²SCAN on three strongly magnetic metals, the net moment's fall with pressure was within 12% of the measured one in two of them, but three times too small in YFe₂, and in 29 crystals whose d ln m/d ln V was 1 or more, another meta-GGA found no magnetic order in half, and typically differed by a factor of two in the rest."}, "caution": "The crystal's structure or ground state is in some doubt; see the notes after the results.", "structure": {"cell": {"a": 9.688, "b": 9.941, "c": 10.425}, "sites": [["Y", "8l", 0, 0.2932, 0.3244], ["Y", "8m", 0.1946, 0, 0.2527], ["Y", "8n", 0.1772, 0.268, 0], ["Ag", "2a", 0, 0, 0], ["Ag", "2c", 0.5, 0.5, 0], ["Al", "4e", 0.3587, 0, 0], ["Al", "4j", 0.5, 0, 0.3774]], "relaxed_in": "r²SCAN", "starting_structure": "a calculated one from the Alexandria database"}, "values": {"log_moment_slope_with_log_volume": 0.41, "hydrostatic_bulk_modulus_GPa": 52.0}, "ground_state": {"method": "r²SCAN", "program": "dft", "energy_above_hull_meV_per_atom": 41, "magnetic_order": "ferromagnetic", "kind_of_order_is_decided_in_this_method": false}, "notes_on_the_results": {"notes": ["With 2% less and more volume (steps of 0.02 in ln V), and the shape and atoms relaxed, in the same magnetic order, the pressure changes by +1.08 and −1.00 GPa, which is a bulk modulus of 52.0 GPa. Each 1% of volume changes a by 0.31%, b by 0.29% and c by 0.40%.", "The integral of the spin density's size, which is 0.11 μB per atom, changes by −0.68% when squeezed and by +0.97% when stretched, so d ln m/d ln V is 0.41. The net moment changes by +0.010 and −0.010 μB per formula unit.", "The remaining notes are on the crystal's structure and ground state.", "The magnetic order is undecided, since the lowest states are too close to rank with confidence. DFT often gives a metal weak moments that the real one lacks, so this one's may not be real."]}, "run_times": {"this_property": ["r²SCAN relaxation in a fixed cell, 6 runs (18 atoms, 192 k-points, spin-polarised): from 2.4 min (3 steps) to 4.5 min (4 steps) on 16 vCPUs (Intel Xeon), summing to 21 min."]}}